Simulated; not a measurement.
{"material": "TiIr on β-Ga₂O₃(100)", "family": "contacts to zinc oxide and gallium oxide", "design": {"semiconductor": "beta-Ga2O3", "face": "(100)", "contact": "TiIr"}, "name": "TiIr on β-Ga₂O₃(100)", "semiconductor": "beta-Ga2O3", "semiconductor_face": "(100)", "contact": "TiIr", "contact_structure": "relaxed from COD 1523519", "contact_space_group": "P4/mmm", "spin": "none, so any magnetic order is left out", "terminating_element": null, "segregated_element": null, "method": "Periodic cells of alternating semiconductor and contact, each with two interfaces and its own orientation of the contact, which takes the strain. The learned potential PET-MAD chose each cell's endings and arrangement. The DFT code then relaxed all but the semiconductor's middle in r²SCAN (PAW, 480 eV). A barrier joins r²SCAN's Fermi level to the bulk's HSE06 band edges through the electrostatic potential in that middle. It and the interface energy are means of the cell's two interfaces. The interface energy is against the bulk semiconductor and a bulk supercell of the strained contact that is free to distort, at the chemical potentials given, which are in the middle of any range that is left free, and against the pure element for any added atoms. That supercell has the area in which the cell was searched, and is at least 8 Å thick. The interface energy with no reservoir has each cell at the potentials that favour it least, of those that the two crystals allow. A relaxation has settled once its forces are under 0.12 eV/Å and the next step promises under 0.03 eV, or once they are under 0.35 eV/Å and two steps have gained under 0.03 eV.", "check_against_measurements": {"summary": "This method failed its comparison with measurements on such contacts. Against published electron barriers of 28 contacts on ZnO and β-Ga₂O₃, it was 0.57 eV off (root mean square), and 0.28 eV too low on average. The difference between two contacts was 0.75 eV off, which is worse than the 0.25 eV of predicting none, as it makes barriers vary with the metal far more than measured ones do. Compounds and interface energies are unchecked. That comparison came before the search was made to favour stoichiometric faces, and a rerun of most of its cases was still worse than predicting none. The calculated gaps of ZnO and β-Ga₂O₃ are only 2.50 and 4.19 eV, against a measured 3.35 (as quoted in Allen's thesis, University of Canterbury, 2008) and 4.88 (as quoted by Mock et al., Physical Review B 96, 245205, 2017), so hole barriers are probably too low. So these values are this method's, and aren't known to be a real contact's.", "properties": {}}, "notes": ["every interface is clean and at 0 K; the search lets the outer 3 to 4 Å of each crystal mix, which for a reactive metal can take up most or all of the contact, as that may be only 11 Å thick", "the search is short and can miss the lowest arrangement, and the barriers have no image lowering or band bending", "the k-mesh is shifted to leave out the zone's centre, so states at a band's very edge aren't sampled; a negative barrier means that the Fermi level lies in the band, and its size is rough", "in choosing the cells, any more or less O than a stoichiometric face has was priced at whichever end of the semiconductor's range of chemical potentials favours it least"], "caution": "Some of these results are doubtful; see the notes after them.", "electron_barrier_eV": 0.35, "hole_barrier_eV": 3.84, "hse06_band_gap_eV": 4.19, "interface_energy_J_per_m2": -1.09, "interface_energy_with_no_reservoir_J_per_m2": -0.09, "values_are": "means over the cells", "cells_without_a_result": 0, "barrier_standard_error_eV": 0.77, "barrier_standard_error_is": "from the difference between a cell's two interfaces", "chemical_potentials_against_the_elements_eV": {"Ga": -2.61, "O": -1.74, "Ti": -0.94, "Ir": -0.94}, "cells": [{"contact_face": "(001)", "contact_strains_percent": [3.9, -0.7], "area_angstrom2": 35.3, "formula": "Ga36Ir16O56Ti17", "electron_barrier_eV": 0.35, "hole_barrier_eV": 3.84, "interface_energy_J_per_m2": -1.09, "rough_electron_barriers_at_the_semiconductors_upper_and_lower_faces_from_the_field_in_its_middle_eV": [-0.42, 1.11], "k_mesh": [6, 4, 1], "largest_force_eV_per_angstrom": 0.06, "relaxation_settled": true, "thickest_mixed_layer_angstrom": 1.7, "contact_atoms": 33, "contact_atoms_over_3.6_angstrom_from_the_semiconductors": 16, "structure_from_the_learned_potential": {"lattice_angstrom": [[0.0, 5.808, 0.0], [-6.077, 0.0, 0.0], [1.524, -0.223, 41.795]], "species": ["Ir", "Ir", "Ir", "Ir", "Ga", "Ga", "Ti", "Ti", "O", "O", "O", "O", "O", "O", "O", "O", "Ga", "Ga", "Ga", "Ga", "O", "O", "O", "O", "Ga", "Ga", "Ga", "Ga", "O", "O", "O", "O", "O", "O", "O", "O", "Ga", "Ga", "Ga", "Ga", "O", "O", "O", "O", "Ga", "Ga", "Ga", "Ga", "O", "O", "O", "O", "O", "O", "O", "O", "Ga", "Ga", "Ga", "Ga", "O", "O", "O", "O", "Ga", "Ga", "Ga", "Ga", "O", "O", "O", "O", "O", "O", "O", "O", "Ga", "Ga", "Ga", "Ga", "O", "O", "O", "O", "Ga", "Ga", "Ga", "Ga", "O", "O", "O", "O", "O", "O", "O", "O", "Ti", "Ti", "Ti", "Ga", "Ga", "Ir", "Ir", "Ir", "Ir", "Ti", "Ti", "Ti", "Ti", "Ir", "Ir", "Ir", "Ir", "Ti", "Ti", "Ti", "Ti", "Ir", "Ir", "Ir", "Ir", "Ti", "Ti", "Ti", "Ti"], "cartesian_positions_angstrom": [[-1.515, 0.646, -15.782], [-4.555, 0.645, -15.786], [-4.553, 3.596, -15.7], [-1.515, 3.598, -15.694], [-3.038, 1.691, -14.075], [0.005, 1.683, -14.069], [-1.518, 4.542, -13.098], [-4.556, 4.541, -13.106], [-3.037, 5.673, -12.932], [-6.075, 5.673, -12.929], [0.001, 3.077, -12.806], [-3.038, 3.078, -12.805], [-1.518, 4.258, -11.04], [-4.556, 4.256, -11.041], [-1.519, 1.615, -10.922], [-4.558, 1.613, -10.924], [-0.0, 2.802, -10.814], [-3.04, 2.801, -10.814], [-1.517, 0.017, -10.003], [-4.556, 0.015, -10.005], [-6.074, 0.016, -8.986], [-3.037, 0.017, -8.987], [-3.038, 2.935, -8.901], [-6.076, 2.935, -8.902], [-1.518, 2.93, -7.845], [-4.558, 2.929, -7.845], [0.0, 5.738, -7.03], [-3.038, 5.739, -7.03], [-4.556, 4.533, -6.97], [-1.518, 4.533, -6.969], [-1.518, 1.338, -6.892], [-4.558, 1.337, -6.892], [-3.038, 0.156, -5.057], [0.001, 0.156, -5.056], [-3.038, 2.77, -4.931], [0.0, 2.77, -4.931], [-1.519, 1.561, -4.864], [-4.557, 1.561, -4.864], [-3.038, 4.38, -4.054], [0.0, 4.38, -4.054], [-1.519, 4.423, -3.02], [-4.557, 4.423, -3.02], [-1.519, 1.426, -2.931], [-4.557, 1.426, -2.931], [0.0, 1.469, -1.897], [-3.038, 1.469, -1.897], [-1.519, 4.288, -1.087], [-4.557, 4.288, -1.087], [0.0, 3.079, -1.02], [-3.038, 3.079, -1.02], [0.0, 5.69, -0.913], [-3.038, 5.69, -0.913], [-1.519, 4.504, 0.913], [-4.557, 4.504, 0.913], [-1.519, 1.308, 1.02], [-4.557, 1.308, 1.02], [0.0, 0.099, 1.087], [-3.038, 0.099, 1.087], [-1.519, 2.918, 1.897], [-4.557, 2.918, 1.897], [0.0, 2.961, 2.931], [-3.038, 2.961, 2.931], [0.0, 5.772, 3.02], [-3.038, 5.772, 3.02], [-4.557, 0.006, 4.054], [-1.519, 0.006, 4.054], [0.0, 2.826, 4.864], [-3.038, 2.826, 4.864], [-4.557, 1.616, 4.931], [-1.519, 1.616, 4.931], [-4.557, 4.234, 5.076], [-1.519, 4.234, 5.077], [0.0, 3.047, 6.912], [-3.037, 3.047, 6.917], [-3.039, 5.658, 7.012], [0.0, 5.646, 7.024], [-1.524, 4.449, 7.037], [-4.554, 4.448, 7.037], [0.001, 1.46, 7.855], [-3.037, 1.461, 7.869], [-4.564, 1.463, 8.931], [-1.511, 1.464, 8.932], [-1.529, 4.351, 9.018], [-4.548, 4.351, 9.017], [0.0, 4.442, 9.992], [-3.038, 4.306, 10.048], [-4.532, 1.485, 10.837], [-1.545, 1.486, 10.838], [-3.039, 2.696, 10.94], [-6.077, 0.194, 11.018], [0.0, 2.846, 11.028], [-3.039, 0.082, 11.1], [-4.668, 1.407, 12.881], [-1.407, 1.406, 12.88], [-4.598, 4.439, 12.979], [-1.472, 4.441, 12.978], [-6.073, 3.176, 13.033], [-3.037, 5.475, 13.16], [-6.074, 5.763, 13.327], [-1.627, 1.813, 14.776], [-4.442, 1.81, 14.776], [-6.074, 3.309, 15.994], [-6.073, 0.313, 16.094], [-3.035, 0.281, 16.136], [-3.036, 3.328, 16.137], [-1.504, 1.863, 17.64], [-4.564, 1.863, 17.64], [-1.488, 4.692, 17.721], [-4.577, 4.692, 17.721], [-3.032, 3.277, 19.476], [-6.07, 3.27, 19.499], [-3.032, 0.387, 19.288], [-6.071, 0.386, 19.328], [-1.526, 1.766, 21.112], [-4.539, 1.766, 21.112], [-1.523, 4.789, 21.114], [-4.541, 4.789, 21.113], [-3.03, 3.271, 22.756], [-6.068, 3.27, 22.738], [-3.029, 0.379, 22.922], [-6.068, 0.379, 22.898], [-1.508, 1.874, 24.573], [-4.554, 1.874, 24.573], [-1.508, 4.689, 24.524], [-4.554, 4.689, 24.522]]}, "structure_relaxed_in_r2scan": {"lattice_angstrom": [[0.0, 5.808, 0.0], [-6.077, 0.0, 0.0], [1.524, -0.818, 41.55]], "species": ["Ir", "Ir", "Ir", "Ir", "Ga", "Ga", "Ti", "Ti", "O", "O", "O", "O", "O", "O", "O", "O", "Ga", "Ga", "Ga", "Ga", "O", "O", "O", "O", "Ga", "Ga", "Ga", "Ga", "O", "O", "O", "O", "O", "O", "O", "O", "Ga", "Ga", "Ga", "Ga", "O", "O", "O", "O", "Ga", "Ga", "Ga", "Ga", "O", "O", "O", "O", "O", "O", "O", "O", "Ga", "Ga", "Ga", "Ga", "O", "O", "O", "O", "Ga", "Ga", "Ga", "Ga", "O", "O", "O", "O", "O", "O", "O", "O", "Ga", "Ga", "Ga", "Ga", "O", "O", "O", "O", "Ga", "Ga", "Ga", "Ga", "O", "O", "O", "O", "O", "O", "O", "O", "Ti", "Ti", "Ti", "Ga", "Ga", "Ir", "Ir", "Ir", "Ir", "Ti", "Ti", "Ti", "Ti", "Ir", "Ir", "Ir", "Ir", "Ti", "Ti", "Ti", "Ti", "Ir", "Ir", "Ir", "Ir", "Ti", "Ti", "Ti", "Ti"], "cartesian_positions_angstrom": [[-1.519, 1.262, -15.805], [-4.557, 1.262, -15.808], [-4.557, 4.127, -15.663], [-1.519, 4.127, -15.664], [-3.039, 1.518, -13.867], [0.0, 1.518, -13.868], [-1.519, 4.501, -13.184], [-4.558, 4.502, -13.184], [-3.038, 5.661, -12.867], [-6.076, 5.661, -12.867], [0.0, 3.094, -12.809], [-3.038, 3.094, -12.809], [-1.519, 4.235, -10.97], [-4.558, 4.234, -10.969], [-1.519, 1.636, -10.897], [-4.557, 1.636, -10.897], [-0.0, 2.858, -10.8], [-3.038, 2.858, -10.8], [-1.519, 0.025, -10.011], [-4.558, 0.024, -10.011], [-6.077, 0.029, -8.966], [-3.038, 0.029, -8.966], [-3.038, 2.927, -8.86], [-6.077, 2.927, -8.86], [-1.519, 2.941, -7.833], [-4.557, 2.941, -7.833], [-0.0, 5.746, -7.035], [-3.038, 5.746, -7.035], [-4.557, 4.54, -6.927], [-1.519, 4.54, -6.927], [-1.519, 1.343, -6.863], [-4.558, 1.343, -6.863], [-3.038, 0.165, -5.022], [0.0, 0.165, -5.022], [-3.038, 2.77, -4.931], [0.0, 2.77, -4.931], [-1.519, 1.561, -4.864], [-4.557, 1.561, -4.864], [-3.038, 4.38, -4.054], [0.0, 4.38, -4.054], [-1.519, 4.423, -3.02], [-4.557, 4.423, -3.02], [-1.519, 1.426, -2.931], [-4.557, 1.426, -2.931], [0.0, 1.469, -1.897], [-3.038, 1.469, -1.897], [-1.519, 4.288, -1.087], [-4.557, 4.288, -1.087], [0.0, 3.079, -1.02], [-3.038, 3.079, -1.02], [0.0, 5.69, -0.913], [-3.038, 5.69, -0.913], [-1.519, 4.504, 0.913], [-4.557, 4.504, 0.913], [-1.519, 1.308, 1.02], [-4.557, 1.308, 1.02], [0.0, 0.099, 1.087], [-3.038, 0.099, 1.087], [-1.519, 2.918, 1.897], [-4.557, 2.918, 1.897], [0.0, 2.961, 2.931], [-3.038, 2.961, 2.931], [0.0, 5.772, 3.02], [-3.038, 5.772, 3.02], [-4.557, 0.006, 4.054], [-1.519, 0.006, 4.054], [0.0, 2.826, 4.864], [-3.038, 2.826, 4.864], [-4.557, 1.616, 4.931], [-1.519, 1.616, 4.931], [-4.557, 4.226, 5.046], [-1.518, 4.226, 5.046], [-0.001, 3.049, 6.888], [-3.039, 3.05, 6.885], [-3.039, 5.667, 6.966], [-0.0, 5.652, 6.982], [-1.526, 4.454, 7.034], [-4.552, 4.454, 7.034], [-0.0, 1.457, 7.857], [-3.038, 1.46, 7.864], [-4.561, 1.465, 8.901], [-1.516, 1.465, 8.901], [-1.534, 4.351, 8.981], [-4.541, 4.351, 8.981], [0.001, 4.436, 9.962], [-3.038, 4.309, 10.04], [-4.533, 1.469, 10.846], [-1.542, 1.47, 10.846], [-3.038, 2.688, 10.887], [-6.076, 0.202, 10.935], [0.001, 2.838, 10.965], [-3.037, 0.087, 11.057], [-4.663, 1.388, 12.847], [-1.412, 1.387, 12.847], [-4.602, 4.442, 12.9], [-1.471, 4.442, 12.901], [-6.075, 3.21, 12.981], [-3.036, 5.476, 13.184], [-6.075, 5.716, 13.389], [-1.656, 1.872, 14.703], [-4.416, 1.872, 14.703], [-6.074, 3.303, 15.896], [-6.074, 0.362, 15.964], [-3.036, 0.318, 16.015], [-3.036, 3.331, 16.122], [-1.502, 1.88, 17.577], [-4.57, 1.88, 17.577], [-1.492, 4.745, 17.607], [-4.58, 4.745, 17.607], [-3.035, 3.313, 19.309], [-6.074, 3.304, 19.292], [-3.036, 0.42, 19.069], [-6.075, 0.415, 19.119], [-1.522, 1.74, 20.962], [-4.548, 1.74, 20.962], [-1.519, 4.848, 20.987], [-4.55, 4.848, 20.987], [-3.034, 3.282, 22.567], [-6.072, 3.281, 22.561], [-3.033, 0.363, 22.771], [-6.071, 0.364, 22.779], [-1.514, 1.886, 24.308], [-4.553, 1.886, 24.308], [-1.513, 4.683, 24.404], [-4.554, 4.683, 24.405]]}}], "notes_on_the_results": {"notes": ["in cell 1 one or more of the contact's atoms have at least four O neighbours, as in their oxide, which the mixed layer's thickness can miss; the barrier is that of this reacted interface", "at this strain the contact's ideal crystal is unstable, and distorts in the cell as it does in the bulk; the interface energy is rough, since a thin film needn't distort just as that bulk does, and each 0.03 eV an atom between them is worth about 0.2 J/m², or 21% of the interface energy", "at electron barriers under 0.31 eV the Fermi level is inside r²SCAN's own conduction band, whose electrons may hold the barrier up", "in its cell the two crystals have mixed, so the interface isn't abrupt: the barrier there is that of the mixed layer found, and not of the contact's own crystal and face, and the interface energy includes the heat of that reaction, as far as this thin cell and short search let it go", "the search could add or remove atoms at the chemical potentials given, as if from a reservoir, and the interface energy includes what that gained; had the two crystals been their only source, with pure elements left over, the same cells would give −0.09 J/m², or less if those elements reacted in turn", "the valence edge is the highest level on the k-mesh, without spin–orbit coupling, so the gap and the hole barrier may be a little over this method's converged values"]}, "run_times": ["structure search with the learned potential PET-MAD, 2 runs (125 to 181 atoms): 567 to 800 s each on 16 vCPUs (AMD EPYC).", "r²SCAN relaxation (125 atoms): 197 s on 16 vCPUs (AMD EPYC).", "r²SCAN single point (125 atoms): 483 s on 16 vCPUs (AMD EPYC).", "relaxation of the strained bulk contact with the learned potential PET-MAD (2 atoms): 13 s on 4 vCPUs (AMD EPYC).", "relaxations of a shaken bulk supercell with the learned potential PET-MAD (32 atoms): 25 s on 16 vCPUs (AMD EPYC).", "r²SCAN relaxation of a bulk supercell of the contact in the DFT code (32 atoms): 50 s on 16 vCPUs (Intel Xeon).", "r²SCAN single point of a bulk supercell of the contact in the DFT code, 2 runs (32 atoms): 16 to 45 s each on 16 vCPUs (Intel Xeon).", "r²SCAN single points of the bulk references in the DFT code (2 atoms): 3 s on 16 vCPUs (AMD EPYC)."]}